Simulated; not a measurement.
{"material": "amorphous W₇₇N₁₈Si₅", "nominal_atomic_percent": {"N": 18.0, "Si": 5.0, "W": 77.0}, "how_its_cells_were_made": "The learned potential PET-MAD-S 1.6 cooled 6 melts of about 100 atoms (starting temperature 4400 to 4500 K) at 97 to 300 K/ps, with its pressure corrected to DFT's, to 45% of their starting temperature, and then to 300 K in a few ps. VASP, in r²SCAN at one k-point, without spin, then relaxed each glass's atoms and volume at 0 K. Springs keep nitrogen atoms from pairing while a cell is hot, so a real melt might lose that nitrogen as gas. So fast a quench leaves more disorder than a real glass has, and the composition may really crystallise or unmix. A quench can leave far fewer Si–N bonds than a sputtered film has.", "cell": "Number 2 of 6. One cell's values scatter about the glass's.", "atoms_in_the_cell": {"N": 18, "Si": 5, "W": 77}, "structure": {"method": "A learned potential's quench, relaxed in r²SCAN by VASP.", "cubic_cell_side_angstrom": 11.334, "positions_angstrom": {"N": [[0.35, 4.07, 2.99], [2.06, 2.96, 6.0], [0.31, 5.2, 8.67], [10.08, 1.5, 9.8], [11.06, 8.01, 6.06], [3.62, 6.5, 10.55], [8.44, 3.39, 2.57], [2.79, 9.3, 9.37], [8.54, 8.96, 3.29], [3.57, 4.56, 7.43], [1.07, 9.83, 2.65], [10.15, 6.62, 3.41], [8.08, 0.42, 8.54], [1.05, 0.9, 10.91], [0.02, 2.5, 7.73], [8.52, 3.06, 5.35], [9.17, 4.53, 9.76], [6.65, 2.58, 7.64]], "Si": [[1.88, 0.01, 6.83], [4.18, 3.22, 4.69], [6.34, 0.75, 4.2], [6.96, 8.34, 10.16], [11.05, 0.49, 5.7]], "W": [[1.62, 7.37, 5.35], [10.6, 6.21, 10.18], [2.3, 8.1, 2.82], [6.48, 10.68, 9.19], [4.15, 8.59, 4.77], [3.06, 10.62, 2.18], [1.57, 10.01, 4.7], [9.83, 9.51, 4.98], [1.64, 3.9, 7.8], [3.74, 6.48, 6.96], [11.15, 9.71, 7.32], [0.66, 7.27, 0.67], [0.91, 4.17, 5.03], [10.31, 2.68, 2.77], [3.79, 3.47, 0.39], [5.2, 9.54, 0.18], [3.47, 1.95, 6.99], [4.0, 11.07, 8.48], [6.76, 3.17, 4.25], [6.89, 9.47, 4.61], [7.99, 1.57, 10.24], [1.86, 5.51, 10.16], [4.48, 7.93, 9.16], [2.42, 3.67, 2.82], [5.08, 4.43, 2.5], [3.46, 5.81, 4.19], [7.41, 5.19, 2.11], [10.73, 8.59, 2.7], [10.23, 3.32, 6.33], [0.75, 8.84, 9.63], [9.65, 8.67, 0.01], [5.71, 9.09, 6.99], [2.91, 8.32, 0.08], [9.67, 10.72, 9.6], [2.0, 1.42, 4.49], [6.57, 6.44, 8.15], [8.01, 6.14, 10.68], [0.58, 4.12, 0.78], [2.77, 9.05, 7.22], [9.07, 3.79, 0.45], [7.3, 1.84, 1.79], [3.01, 5.93, 1.37], [7.92, 4.92, 5.94], [0.55, 0.85, 8.85], [5.39, 3.94, 6.72], [8.63, 10.9, 2.65], [5.29, 7.38, 2.6], [0.55, 7.0, 7.72], [5.22, 2.17, 9.13], [10.33, 6.27, 5.44], [4.85, 0.91, 0.13], [0.72, 6.05, 3.08], [5.66, 10.49, 2.47], [10.39, 1.3, 0.52], [6.24, 0.87, 6.73], [6.35, 3.72, 11.3], [7.65, 10.78, 0.29], [2.58, 10.89, 10.69], [8.51, 10.67, 6.94], [8.75, 1.06, 4.89], [10.94, 3.38, 9.59], [5.92, 6.59, 5.28], [7.51, 8.28, 1.51], [4.41, 4.86, 9.29], [7.34, 3.98, 8.86], [11.13, 0.19, 3.15], [0.39, 10.33, 0.73], [9.7, 6.26, 1.46], [9.4, 5.54, 7.89], [8.15, 7.01, 3.9], [1.88, 1.55, 1.37], [5.48, 6.39, 0.17], [9.16, 8.18, 8.82], [4.45, 1.67, 2.72], [8.15, 7.83, 6.5], [4.15, 11.17, 5.32], [2.47, 2.32, 9.89]]}}, "density": {"method": "The volume that VASP's r²SCAN gave after the learned potential's quench.", "known_error": "Against 31 measured amorphous metals it was 3% high on average, and its root-mean-square error in a change was 9%.", "g_per_cm3": 16.6}, "resistivity": {"method": "Calculated by the Kubo–Greenwood formula, in r²SCAN without spin, by our plane-wave PAW DFT code, at 500 eV on a shifted 3×3×3 mesh. The formula's delta function is broadened to a half-width of 0.1 eV at 1/e of its height. The conductivity is averaged over the axes. The structure is VASP's relaxed one, with no thermal motion, so the temperature enters only by the Fermi function. Spin–orbit coupling, localisation beyond the cell, and a real sample's impurities, voids and surfaces are left out.", "known_error": "It narrowly missed our bar on 93 measured amorphous metals with under 40% of Mn, Fe and Co. It was about 10% low on average, and the root-mean-square error of the logarithm was 26% (32% among films), against 53% for one constant. By a split made afterwards, the 71 that are based on transition metals give 21% against 28%, with 83% of clearly different pairs in the right order, where our bar is 85%. All ten that measure over 300 µΩ cm came out at 0.4 to 0.7 of that. Only one of the 93 held nitrogen, and none was a boride or phosphide of an early transition metal.", "at_300_k_microohm_cm": 159.0, "at_other_broadenings_microohm_cm": {"0.05 eV": 172.0, "0.2 eV": 162.0, "0.4 eV": 157.0}, "notes_on_the_results": {"cautions": ["Among the checked alloys that were calculated at 100 to 200 µΩ cm, one constant did as well as this method (22%), so a small difference from another such alloy may not be real."]}}, "density_of_states": {"method": "Our sums over the same levels, in r²SCAN without spin, by our plane-wave PAW DFT code, each broadened by exp(−x²/s²) with s = 0.15 eV, and counting both spins.", "known_error": "It wasn't checked against measurements. A measured Sommerfeld coefficient is larger than the bare one, by the electrons' coupling to vibrations and spins.", "at_the_fermi_level_per_ev_and_atom": 0.53}, "run_times": ["r²SCAN ground state and Kubo–Greenwood sums in our DFT code (100 atoms): 200 s on 16 vCPUs (AMD EPYC)."]}